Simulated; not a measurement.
{"formula": "Ba4Sn3O10", "space_group": "Cmce", "property": "Mössbauer parameters", "of": {"nucleus": "119Sn"}, "method": {"name": "r²SCAN", "program": "dft", "known_error": "In our tests its isomer shifts missed 27 measured ones by 0.12 mm/s on average, and its splittings were typically a quarter off, and too large for tin(II)."}, "notes": ["The parameters are for atoms at rest. Velocities are for the γ ray of 23.87 keV. The splitting has the sign of eQVzz, for the excited level's tabulated quadrupole moment Q of −132 mb (Stone, IAEA, INDC(NDS)-0833, 2021). A site's number counts its element's sites in the structure's order.", "The isomer shift is against CaSnO₃ or SnO₂, from the density at the nucleus by a straight line that is fitted to the measured shifts of 27 sites. How well it ranks similar crystals hasn't been tested.", "Spin–orbit coupling is left out, which can move the gradients at and beside Sn. In our tests it moved some heavy elements' by next to nothing, and Bi's in Bi₂Se₃ by over half.", "Where the asymmetry is near 1, the signs and Vzz's axis say little.", "The remaining notes are on the crystal's structure and ground state.", "The gap in r²SCAN is typically 20 to 30% too narrow, by our tests."], "caution": "The crystal's structure or ground state is in some doubt; see the notes after the results.", "values": {"sites": {"Sn1": {"isomer_shift_mm_per_s": 0.32, "quadrupole_splitting_mm_per_s": 0.56, "Vzz_1e21_V_per_m2": -5.99, "asymmetry": 0.92, "Vzz_axis": "at 35° to its shortest bond (to O)"}, "Sn2": {"isomer_shift_mm_per_s": 0.26, "quadrupole_splitting_mm_per_s": 0.45, "Vzz_1e21_V_per_m2": -5.37, "asymmetry": 0.14, "Vzz_axis": "towards a neighbouring O"}}, "mean_isomer_shift_mm_per_s": 0.28}, "structure": {"cell": {"a": 5.983, "b": 13.424, "c": 13.841}, "sites": [["Ba", "8f", 0, 0.032, 0.3573], ["Ba", "8f", 0, 0.2357, 0.114], ["Sn", "4a", 0, 0, 0], ["Sn", "8f", 0, 0.1353, 0.8452], ["O", "8e", 0.25, 0.3858, 0.25], ["O", "8f", 0, 0.0315, 0.1456], ["O", "8f", 0, 0.2181, 0.3362], ["O", "16g", 0.2271, 0.1116, 0.9622]], "relaxed_in": "r²SCAN", "starting_structure": "a calculated one from the Materials Project"}, "ground_state": {"method": "r²SCAN", "program": "dft", "energy_above_hull_meV_per_atom": 80, "magnetic_order": "none"}, "notes_on_the_results": {"notes": ["By Löwdin's projections, Sn1's valence shell holds 0.81 s and 1.56 p electrons, of which the p orbital along the axis of Vzz holds 0.52 electrons, and the two across it 0.52 each on average; Sn2's valence shell holds 0.80 s and 1.54 p electrons, of which the p orbital along the axis of Vzz holds 0.52 electrons, and the two across it 0.51 each on average. These counts move charge from anions to cations, so they compare only between sites with like neighbours, and to about 0.03 electron. In our tests an imbalance of under 0.2 electron followed the gradient poorly. In a few test crystals an s electron was worth about +3.6 mm/s of shift, and a p electron −0.4.", "The remaining notes are on the crystal's structure and ground state.", "The crystal lies 80 meV per atom above another structure of this formula, one from the Materials Project in space group I4/mmm."]}, "run_times": {"this_property": ["r²SCAN single point with electric field gradients (34 atoms, 80 k-points): 18 s on 16 vCPUs (AMD EPYC).", "r²SCAN single point (34 atoms, 80 k-points): 32 s on 16 vCPUs (AMD EPYC).", "Together these used 13 vCPU-minutes."]}}